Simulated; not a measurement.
{"formula": "Ba3ZnB5O10(PO4)", "space_group": "Pmn2_1", "property": "dielectric response", "method": {"name": "r²SCAN perturbation theory, at 0 K", "program": "dft", "known_error": "In our tests against measurements, in r²SCAN, electronic permittivities of main-group and closed-shell compounds were typically 4% too high (65 crystals), and static ones under 20 were 4% off (85, mostly measured at room temperature)."}, "notes": ["The indices and the reflectance, at normal incidence, hold well below the gap and above the vibrations, and the polarisability is by Clausius and Mossotti's relation. A single permittivity is a mean over directions, and the single index and the reflectance follow from the mean electronic permittivity. The principal indices are listed lowest first, and the birefringence is their spread.", "Tensors have x along a and y in the plane of a and b, and a Born tensor is that of the atom at its site's listed position, with a row for each direction of the field. An element's sites are numbered in the structure's order.", "The listed frequencies are harmonic, at Γ and transverse, with each degenerate set given once. Stability away from Γ wasn't calculated.", "The static permittivity is for a cell that keeps its shape, so it leaves out any part from a piezoelectric strain.", "The remaining notes are on the crystal's structure and ground state.", "The gap in r²SCAN is typically 20 to 30% too narrow, by our tests."], "values": {"static_permittivity": 8.71, "electronic_permittivity": 2.88, "ionic_permittivity": 5.83, "refractive_index": 1.7, "principal_refractive_indices": [1.677, 1.697, 1.712], "birefringence": 0.036, "reflectance_below_the_gap": 0.067, "electronic_polarisability_Å3_per_formula_unit": 27.7, "static_permittivity_tensor": [[8.49, 0, 0], [0, 9.12, 0], [0, 0, 8.51]], "electronic_permittivity_tensor": [[2.93, 0, 0], [0, 2.88, 0], [0, 0, 2.81]], "born_charges_e": [{"site": "Ba1", "mean": 2.71, "tensor": [[2.67, 0, 0], [0, 3.06, -0.09], [0, -0.15, 2.41]]}, {"site": "Ba2", "mean": 2.69, "tensor": [[2.93, -0.16, 0.18], [-0.06, 2.53, 0.17], [0.17, 0.09, 2.6]]}, {"site": "Zn", "mean": 2.14, "tensor": [[1.94, 0, 0], [0, 2.42, -0.1], [0, 0.18, 2.06]]}, {"site": "B1", "mean": 2.06, "tensor": [[2.57, 0, 0], [0, 2.73, 0.16], [0, -0.05, 0.87]]}, {"site": "B2", "mean": 2.57, "tensor": [[2.61, 0.25, -0.21], [0.09, 2.42, 0.08], [0, -0.16, 2.7]]}, {"site": "B3", "mean": 2.07, "tensor": [[2.21, -0.8, 0.43], [-0.63, 1.97, 0.85], [0.57, 0.69, 2.04]]}, {"site": "P", "mean": 3.16, "tensor": [[3.18, 0, 0], [0, 3.01, -0.04], [0, -0.13, 3.3]]}, {"site": "O1", "mean": -1.87, "tensor": [[-1.58, 0, 0], [0, -2.35, 0.41], [0, 0.49, -1.68]]}, {"site": "O2", "mean": -1.76, "tensor": [[-1.45, 0, 0], [0, -2.32, 0.22], [0, 0.23, -1.5]]}, {"site": "O3", "mean": -1.78, "tensor": [[-1.66, 0, 0], [0, -1.28, -0.38], [0, -0.38, -2.4]]}, {"site": "O4", "mean": -1.78, "tensor": [[-2.43, 0, 0], [0, -1.62, -0.39], [0, -0.39, -1.28]]}, {"site": "O5", "mean": -1.75, "tensor": [[-1.85, -0.45, 0.02], [-0.39, -2.25, -0.15], [0.07, -0.06, -1.14]]}, {"site": "O6", "mean": -1.79, "tensor": [[-2.07, -0.21, -0.14], [-0.26, -1.8, -0.13], [-0.14, -0.09, -1.5]]}, {"site": "O7", "mean": -1.71, "tensor": [[-1.97, 0.55, 0.02], [0.43, -1.86, -0.09], [0.02, -0.12, -1.31]]}, {"site": "O8", "mean": -1.75, "tensor": [[-1.84, 0.06, 0.63], [0.05, -1.22, 0.31], [0.65, 0.32, -2.2]]}, {"site": "O9", "mean": -1.77, "tensor": [[-1.65, -0.12, -0.46], [-0.15, -1.61, -0.62], [-0.5, -0.53, -2.06]]}], "infrared_active_frequencies_cm-1": [48, 70, 71, 72, 78, 84, 87, 89, 92, 95, 109, 110, 118, 119, 119, 137, 140, 149, 150, 151, 154, 163, 171, 173, 182, 185, 186, 189, 189, 204, 209, 209, 210, 217, 217, 218, 274, 285, 290, 302, 302, 322, 333, 353, 363, 377, 392, 402, 409, 421, 428, 435, 451, 452, 508, 523, 530, 548, 550, 550, 563, 577, 578, 582, 585, 621, 626, 638, 661, 690, 703, 709, 709, 718, 728, 743, 745, 752, 792, 854, 858, 890, 897, 899, 914, 926, 926, 979, 1005, 1007, 1009, 1015, 1033, 1040, 1057, 1057, 1071, 1093, 1121, 1129, 1225, 1246, 1303, 1343, 1360, 1371, 1390, 1421, 1439], "permittivity_that_each_adds": [0.01, 0.07, 0.12, 0.15, 0.0, 0.19, 0.15, 0.0, 0.06, 0.34, 0.49, 0.28, 0.58, 0.21, 0.03, 0.0, 0.03, 0.0, 0.04, 0.04, 0.02, 0.47, 0.11, 0.04, 0.49, 0.02, 0.34, 0.02, 0.17, 0.04, 0.01, 0.01, 0.03, 0.0, 0.16, 0.05, 0.0, 0.0, 0.0, 0.0, 0.02, 0.0, 0.0, 0.0, 0.0, 0.01, 0.0, 0.02, 0.01, 0.0, 0.0, 0.0, 0.0, 0.01, 0.01, 0.0, 0.0, 0.0, 0.03, 0.0, 0.03, 0.02, 0.01, 0.0, 0.0, 0.02, 0.02, 0.0, 0.0, 0.0, 0.01, 0.0, 0.02, 0.01, 0.01, 0.0, 0.01, 0.0, 0.03, 0.02, 0.0, 0.0, 0.02, 0.06, 0.14, 0.0, 0.0, 0.09, 0.0, 0.02, 0.0, 0.04, 0.07, 0.01, 0.0, 0.03, 0.0, 0.0, 0.0, 0.0, 0.03, 0.03, 0.02, 0.0, 0.0, 0.03, 0.04, 0.0, 0.02], "other_optical_frequencies_cm-1": [59, 78, 99, 100, 130, 141, 149, 157, 170, 181, 209, 231, 258, 332, 344, 402, 428, 460, 529, 580, 643, 711, 717, 781, 886, 902, 1010, 1028, 1084, 1212, 1325, 1404], "highest_polar_longitudinal_frequency_cm-1": 1462}, "measured": ["Measured: size of the birefringence 0.033 (single crystal, at 1064 nm, minimum deviation)."], "structure": {"cell": {"a": 10.372, "b": 7.083, "c": 8.222}, "sites": [["Ba", "2a", 0, 0.0286, 0], ["Ba", "4b", 0.2305, 0.4357, 0.2133], ["Zn", "2a", 0, 0.2406, 0.6081], ["B", "2a", 0, 0.5927, 0.4352], ["B", "4b", 0.1224, 0.8989, 0.4503], ["B", "4b", 0.2377, 0.0523, 0.7006], ["P", "2a", 0, 0.5663, 0.9362], ["O", "2a", 0, 0.3895, 0.0456], ["O", "2a", 0, 0.4025, 0.4178], ["O", "2a", 0, 0.5208, 0.7536], ["O", "2a", 0, 0.9708, 0.5102], ["O", "4b", 0.1157, 0.689, 0.4334], ["O", "4b", 0.1231, 0.6812, 0.9762], ["O", "4b", 0.1538, 0.1898, 0.7386], ["O", "4b", 0.1538, 0.9878, 0.2929], ["O", "4b", 0.2276, 0.9303, 0.5688]], "relaxed_in": "r²SCAN", "starting_structure": "a calculated one from the Materials Project"}, "ground_state": {"method": "r²SCAN", "program": "dft", "energy_above_hull_meV_per_atom": 0, "magnetic_order": "none"}, "notes_on_the_results": {"notes": ["Of the 5.83 that the ions add to the mean permittivity, 0.58 comes from the vibration at 118 cm⁻¹ (kinetic energy 54% Ba and 33% O), 0.49 from that at 182 cm⁻¹ (60% O, 22% Ba and 14% P) and 0.49 from that at 109 cm⁻¹ (45% Ba, 27% Zn and 22% O). The lowest vibration that adds 0.1 or more is at 71 cm⁻¹ (94% Ba), and adds 0.12. The polar vibrations' mean frequency, weighted by what each adds and taken over inverse squares, is 131 cm⁻¹. That leaves out those under 71 cm⁻¹, which together add only 0.08.", "The lowest optical vibration's kinetic energy is 84% Ba and 10% O, and the highest one's 72% B and 28% O."]}, "run_times": {"this_property": ["r²SCAN DFPT Γ-point phonons, permittivity and Born charges with their ground state (48 atoms, 24 k-points, further k-points of its own for the field's response): 4.1 min on 16 vCPUs (AMD EPYC)."]}}